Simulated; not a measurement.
{"formula": "Ba2CrAmO6", "space_group": "Fm-3m", "property": "effective masses", "method": {"name": "r²SCAN+U without spin–orbit coupling or phonons, as the bare bands' conductivity masses, averaged over each edge's carriers at 300 K", "program": "The DFT code and BoltzTraP2 26.3.1", "known_error": "We have no test on magnets or on f bands, whose masses depend strongly on the functional and the U."}, "notes": ["The distance to the next band is the least at one k-point, among the states within 0.1 eV of the edge.", "A density-of-states mass is that of one band with both spins which would hold as many carriers.", "The moments are held in their order, which a real crystal may have lost at 300 K. Another order, even of nearly the same energy, can halve or double a heavy mass.", "These masses can depend strongly on the U, and with the same U two codes differed by a quarter in one of our tests. Real carriers in such a crystal may hop as small polarons, which are left out.", "In reality an actinide's 5f bands are much changed by spin–orbit coupling and by correlation, which are left out, so the figures for any edge that is made of them are only a rough guide.", "The remaining notes are on the crystal's structure and ground state.", "Nearly all the compounds of Am from which the hull is built are copies of like elements' compounds, so a missing competing phase is likelier than usual.", "A partly filled 5f shell has several states in r²SCAN, and a calculation can end in one that is up to 0.1 eV per atom above the lowest, with another gap and another ranking of the magnetic orders. In our tests against measurement, r²SCAN bound trivalent americium too weakly, by about 0.8 eV for each Am atom, and tetravalent by 0.4. So it can make americium divalent where it really isn't.", "The ground state's moments on americium are the spins alone, without the orbital moments that spin–orbit coupling brings. In trivalent americium, the usual kind, the orbital moment cancels the spin, so americium may really have no moment.", "r²SCAN puts the filled 5f levels of americium too high and the empty ones too low, so the real gap may be much wider than r²SCAN's, as it was by 1.5 to 2 eV in our tests of three dioxides.", "r²SCAN+U can choose the wrong magnetic order, or give one to a crystal that really has none."], "caution": "Some of these results are doubtful; see the notes after them.", "values": {"electron_mass_mₑ": 2.0, "electron_density_of_states_mass_mₑ": 6.8, "effective_density_of_conduction_states_at_300_K_per_cm3": 4.4e+20, "conduction_bottom_at": "L", "distance_to_the_next_conduction_band_of_its_spin_eV": 0.06, "distance_to_the_conduction_bottom_of_the_other_spin_eV": 1.55, "hole_mass_mₑ": 2.6, "hole_density_of_states_mass_mₑ": 7.2, "effective_density_of_valence_states_at_300_K_per_cm3": 4.8e+20, "valence_top_at": "X", "distance_to_the_next_valence_band_of_its_spin_eV": 0.0, "distance_to_the_valence_top_of_the_other_spin_eV": 0.16}, "structure": {"cell": {"a": 8.27}, "sites": [["Ba", "8c", 0.25, 0.25, 0.25], ["Cr", "4a", 0, 0, 0], ["Am", "4b", 0.5, 0.5, 0.5], ["O", "24e", 0.2435, 0, 0]], "relaxed_in": "r²SCAN+U (U = 1 eV on Cr)", "starting_structure": "a guess, made by putting other elements into another crystal's structure, with its cell estimated from like compounds, by learned potentials and a fit to DFT's volumes"}, "ground_state": {"method": "r²SCAN+U", "program": "dft", "energy_above_hull_meV_per_atom": 24, "magnetic_order": "ferrimagnetic"}, "notes_on_the_results": {"notes": ["Two bands of one spin meet at the valence top, to within 5 meV.", "The gap of these bands, 0.82 eV, is well under HSE06's, 1.99, so their edges may be other states than the real ones, or have other shapes."]}, "run_times": {"this_property": ["r²SCAN+U single point with band energies, 3 runs (10 atoms, 7×7×7 k-mesh, spin-polarised): from 25 s (bands at 20 k-points) to 48 s (bands at 33 k-points) on 4 vCPUs (Intel Xeon), summing to 1.9 min.", "r²SCAN+U single point with band energies, 4 runs (10 atoms, 7×7×7 k-mesh, spin-polarised): from 20 s (bands at 124 k-points) to 39 s (bands at 320 k-points) on 16 vCPUs (Intel Xeon), summing to 1.8 min.", "BoltzTraP2, band interpolation and Boltzmann transport (10 atoms, 9 bands, 390 irreducible k-points): 19 s on 4 vCPUs (AMD EPYC).", "Together these used 38 vCPU-minutes."]}}